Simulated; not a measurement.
{"formula": "SrAu4Ga", "space_group": "Cmcm", "property": "plasma frequency and Fermi velocity", "method": {"name": "r²SCAN", "program": "The DFT code and BoltzTraP2 26.3.1", "known_error": "In our tests on 28 metals, its plasma frequencies missed the measured ones by 13% in the median and were mostly too high, most of all in the magnets Fe and FeSn, at 1.7 and 2.6 times the measured."}, "notes": ["BoltzTraP2 interpolated the bands from 396 irreducible k-points. The sums over the Fermi surface are at 300 K, without spin–orbit coupling. The plasma frequency is Drude's, unscreened. All electrons are taken to have one mean free path λ, which isn't calculated. Correlations that make electrons heavier are left out."], "values": {"plasma_frequency_eV": 4.93, "rms_fermi_velocity_1e5_m_per_s": 8.0, "resistivity_times_mean_free_path_1e-16_ohm_m2": 17.0, "lowest_plasma_frequency_eV": 4.02, "highest_plasma_frequency_eV": 5.64, "resistivity_times_mean_free_path_along_best_axis_1e-16_ohm_m2": 13.6, "resistivity_times_mean_free_path_along_worst_axis_1e-16_ohm_m2": 25.1}, "structure": {"cell": {"a": 4.356, "b": 16.563, "c": 6.873}, "sites": [["Sr", "4c", 0, 0.3892, 0.25], ["Au", "4a", 0, 0, 0], ["Au", "4c", 0, 0.5765, 0.25], ["Au", "8f", 0, 0.1728, 0.0493], ["Ga", "4c", 0, 0.7361, 0.25]], "relaxed_in": "r²SCAN", "starting_structure": "a calculated one from the Alexandria database"}, "ground_state": {"method": "r²SCAN", "program": "dft", "energy_above_hull_meV_per_atom": 93, "magnetic_order": "none"}, "notes_on_the_results": {"notes": ["The plasma frequency is 5.64 eV along c, 4.98 along a and 4.02 along b, with a root mean square of 4.93. On their own k-mesh, these sums have 0.30 states per eV and atom at the Fermi level.", "The resistivity times λ is 13.6 × 10⁻¹⁶ Ω m² along c, 15.9 along a and 25.1 along b, with a harmonic mean of 17.0."]}, "run_times": {"this_property": ["r²SCAN single point with band energies, 5 runs (12 atoms, 200 k-points): from 15 s (bands at 159 k-points) to 52 s (bands at 320 k-points) on 16 vCPUs, summing to 2.6 min.", "BoltzTraP2, band interpolation and Boltzmann transport, 3 runs (12 atoms, 6 bands): from 8 s (80 irreducible k-points) to 12 s (396 irreducible k-points) on 4 vCPUs (AMD EPYC), summing to 28 s.", "Together these used 43 vCPU-minutes."]}}